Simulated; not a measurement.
{"formula": "La0.5Bi1.5Sn2O7", "space_group": "Fd-3m", "property": "random alloy", "of": {"alloy": "(La1-xBix)2Sn2O7", "x": 0.75}, "method": {"name": "r²SCAN on a special quasirandom cell of 110 atoms, at 0 K and without the entropy of mixing; the gap is HSE06's without spin–orbit coupling, self-consistent on one k-point, plus what a dense mesh adds in the end members, and with degenerate band edges averaged", "program": "The DFT code, and icet 4.0 for the arrangement", "known_error": "We have no test on such alloys, and in our tests on seven alloys with a gap and no moments, whose interaction parameters were between 0 and 0.25 eV, those lay 0.03 eV from measured or fitted values on average, usually above."}, "notes": ["In our tests two codes' mixing energies differed by up to 1.3 meV per atom, which here would be 0.04 eV in the interaction parameter.", "The distances are means over each shared site's 8 nearest atoms in the structure that is given, and leave out any bond that the cell has formed since."], "caution": "Some of these results are doubtful; see the notes after them.", "structure": {"origin_choice": 2, "cell": {"a": 10.714}, "sites": [[{"La": 0.25, "Bi": 0.75}, "16c", 0, 0, 0], ["Sn", "16d", 0.5, 0.5, 0.5], ["O", "8a", 0.125, 0.125, 0.125], ["O", "48f", 0.4229, 0.125, 0.125]], "relaxed_in": "r²SCAN", "starting_structure": "one between the relaxed La2Sn2O7 and Bi2Sn2O7, both begun in the structure of La2Sn2O7, which is a calculated one from the Materials Project"}, "values": {"band_gap_eV": null, "end_members_gaps_in_this_structure_eV": {"La2Sn2O7": 4.4, "Bi2Sn2O7": 3.83}, "mixing_energy_meV_per_atom": -15.9, "interaction_parameter_eV_per_shared_site": -0.467, "formation_energy_eV_per_atom": -1.928, "density_g_per_cm3": 7.91, "volume_Å3_per_atom": 13.97, "volume_above_vegards_law_percent": 1.8, "mean_lengths_of_the_given_structures_bonds_Å": {"La–O": 2.56, "Bi–O": 2.59}}, "ground_state": {"method": "r²SCAN", "program": "dft", "energy_above_hull_meV_per_atom": 1}, "notes_on_the_results": {"notes": ["The cell didn't keep the structure that is given, since the atoms of one kind of site moved 0.29 Å together, so its values are those of a distorted form.", "Its gap in HSE06 has no value. Taken as they stand, this cell's levels give 4.31 eV, but that is 0.3 eV above the line between the end members' gaps, which may come from a distortion that they weren't free to make, or from so small a cell's lack of the clusters that would narrow it.", "By a learned potential, Bi2Sn2O7 would distort in this structure and gain 19 meV per atom. Its energy and volume leave that out, while the alloy's cell was free to distort, so the mixing energy may be too low, and the departure from Vegard's law may be the distortion's.", "Among measured and predicted phases the hull is of Bi2Sn2O7 (Cc) and La2Sn2O7 (Fd-3m), and lies 17 meV per atom below the end members in this structure, from which the mixing energy is taken.", "The structure is the supercell's average, in La2Sn2O7's symmetry, and the atoms lie up to 0.38 Å from its sites. A learned potential took the relaxation's first steps, and DFT finished it.", "The formation energy is relative to rhombohedral Bi, double hcp La, grey Sn and O₂ molecules."]}, "run_times": {"this_property": ["r²SCAN single point, 3 runs (22 atoms): from 4 s (3×3×3 k-mesh) to 11 s (5×5×5 k-mesh) on 4 vCPUs, summing to 21 s.", "r²SCAN relaxation (22 atoms, 3×3×3 k-mesh, 5 steps): 12 s on 4 vCPUs (Intel Xeon Platinum 8488C).", "r²SCAN single point with band energies, 2 runs (22 atoms, 3×3×3 k-mesh): 5 s (bands at 2 k-points) and 10 s (bands at 20 k-points) on 4 vCPUs (AMD EPYC).", "r²SCAN+SOC single point with band energies (22 atoms, 3×3×3 k-mesh, bands at 5 k-points): 9 s on 16 vCPUs (AMD EPYC).", "The learned potential PET-MAD, first guess at the structure, which DFT may not use (22 atoms): 15 s on 4 vCPUs (AMD EPYC).", "r²SCAN single point, 5 runs (22 atoms): from 12 s (3×3×3 k-mesh, spin-polarised) to 18 s (40 k-points) on 4 vCPUs (AMD EPYC), summing to 73 s.", "r²SCAN relaxation, 3 runs (22 atoms, 3×3×3 k-mesh): from 9 s (2 steps) to 13 s (6 steps) on 4 vCPUs (AMD EPYC), summing to 34 s.", "r²SCAN relaxation (110 atoms, 2×2×2 k-mesh, 6 steps): 85 s on 16 vCPUs (AMD EPYC).", "r²SCAN single point with band energies, 5 runs (22 atoms): from 8 s (5 k-points, bands at 3 k-points) to 16 s (3×3×3 k-mesh, bands at 21 k-points) on 4 vCPUs (AMD EPYC), summing to 51 s.", "r²SCAN single point with band energies (110 atoms, 1 k-point, bands at 8 k-points): 30 s on 16 vCPUs (AMD EPYC).", "The learned potential PET-MAD, relaxations of the shaken end members, with the choice of their supercell (110 atoms): 2.4 min on 4 vCPUs (AMD EPYC).", "HSE06 single point with band energies, 4 runs (22 atoms, bands at 3 k-points): from 16 s (16 k-points) to 33 s (5 k-points) on 16 vCPUs (AMD EPYC), summing to 97 s.", "icet and the learned potential PET-MAD, search for a special quasirandom structure, and its relaxation to start DFT from (110 atoms): 2.3 min on 4 vCPUs (AMD EPYC).", "r²SCAN+SOC single point with band energies, 2 runs (22 atoms, 5 k-points, bands at 3 k-points): 22 s each on 4 vCPUs (AMD EPYC).", "r²SCAN+SOC single point with band energies (110 atoms, 1 k-point, bands at 2 k-points): 87 s on 16 vCPUs (AMD EPYC).", "HSE06 single point with unfolded bands (110 atoms, 1 k-point, bands at 3 k-points): 34 min on 16 vCPUs (AMD EPYC).", "Together these used 11 vCPU-hours.", "Of these, the runs added for a random alloy's supercell (methods run: r²SCAN, a learned potential, HSE06, r²SCAN+SOC) used 11 vCPU-hours.", "A calculation may also rest on runs that weren't added for it.", "Its runs, timed or not, include those on its pure end members."]}}